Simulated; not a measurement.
{"what": "Modifying a surface, as before an etch: added O, on bare RuAl(110)", "coverage": "24 O atoms in the cell, which is 23.9 per nm², or 3 for each (1×1) cell of the unreconstructed face", "series": "The coverage changes, through 1, 4, 8, 12, 16 and 24 in the cell.", "method": "Plane-wave PAW DFT in our DFT code, with a smooth cutoff centred on 570 eV, a Γ-centred 3×3 mesh, a dipole correction, and Gaussian smearing of 0.2 eV, extrapolated to zero. Slabs and gases were relaxed in r²SCAN+rVV10. RPBE and rev-vdW-DF2 are single points on the r²SCAN+rVV10 structures and lattice, and of those only rev-vdW-DF2 has dispersion. The cell keeps the untreated lattice, so a modified layer can be strained. Energies have no zero-point, thermal or spin–orbit terms, and none is a barrier. Each slab's energy had a search for lower electronic states, spin-polarised ones included. Each gas is the lowest of a few shapes, in each functional's own lowest spin, which needn't be the measured ground state.", "starting_surface": "Al₃₂Ru₃₂, over 100.2 Å². The slab was cut from the bulk crystal, with 4 atomic layers. The lowest 2 are held at the bulk's places. In r²SCAN+rVV10 this slab is slightly lower with weak magnetic moments, which may be an artefact of the functional.", "search": "Basin hopping with short anneals, on the learned potentials PET-MAD-XS and PET-MAD-S (1.6), which have no spin, tried 19,850 structures, with the added atoms on the surface, in its bonds and beneath it. From the lowest, 200 more were tried on another learned potential. The lowest structures at a neighbouring coverage (after a further search) were also tried here, first on a learned potential. The surface's own atoms could move, but none was added or lost. A structure didn't count if a molecule had come off, if two like added atoms had bonded, if one lay among the held atoms, or if it stood over 6 Å above the starting top. DFT calculated 21 of them and relaxed 4, with PET-MAD-S choosing the optimiser's steps. The lowest in this cell needn't be the real surface's form, nor one that it can reach.", "known_errors": "This kind's check against measurements passed for structures, and missed for energies and levels. In r²SCAN+rVV10, 25 bond lengths of adatoms on metals, Si and Ge were off by a mean 1.3% (0.03 Å), and the commonest site was right in all 30 layers, though for I on Ni(100) the lowest structure was a rebuilt one, and not the measured overlayer. It overbound H, O, Cl and I on metals by a mean 12% of the bond to the free atom (0.41 eV in 14 cases, against a mark of 8%), and by 28% in the four with a halogen. On those 14, rev-vdW-DF2 erred by 12% and RPBE by 5%. They take the lowest calculated coverage, which can be below the measured one. In r²SCAN+rVV10, eight changes of a work function, ionisation energy or electron affinity were off by a mean 38% (0.51 eV, against a mark of 25%), and 11 of 12 measured signs were right. The largest error was 87% (2.6 eV), for O on diamond, where the search found a rebuilt layer that the real surface needn't have. Against nine measured enthalpies of reactions among main-group gases, the bare electronic energies were off by a mean 2% (0.16 eV) in r²SCAN+rVV10, 8% in RPBE, 5% in rev-vdW-DF2 and 2% in HSE06. Against four of tungsten's fluorides, which also lack spin–orbit coupling, r²SCAN+rVV10 overbound by a mean 7% (0.9 eV). Removal energies haven't been checked against measurements, and aren't etch rates. They can jump by several eV between coverages, with how well the hole heals. Of about 1,600 whose remaining atoms another calculation also reached, a fifth were over 10% lower with the rest in its lowest known form. RPBE's removal energies can be far below the others'. In one test each on Si, TiN and HfO₂, relaxing the slabs in RPBE at its own volume raised them by 1, 5 and 19% (up to 0.65 eV), which closed under a fifth of that difference. A second search, twice as hard and from another seed, ended over 0.05 eV a cell above or below the first in 3 of 78 plain overlayers, and in 33 of 76 rebuilt layers. Those 33 differed by a median 3% of the mean reaction energy (0.04 eV), and four by over 10%. On the same structures and one k-point, VASP differed from our DFT code by a mean 0.7% in both 173 reaction energies (0.01 eV) and 100 removal energies (0.03 eV). Lower structures can still have been missed. A rebuilt layer's shift of levels depends on the structure that its search ended in, which all the methods share. In 76 such layers a second search moved it by a mean 22% (0.24 eV) in r²SCAN+rVV10, and by up to 2 eV, with a change of sign. It moved 78 plain overlayers' shifts by a mean 4%, and seven of those by 0.05 to 0.5 eV.", "doubts": ["Some of these results are doubtful; see the notes after them."], "lowest_structure_in_r²SCAN+rVV10": "Back bonds broken in the cell: 96. Added atoms that lie beneath a neighbour: 16. Atoms other than H, N, O, S and halogens that lie over 1.2 Å from the starting places that they best match: 12 Al (up to 3.7 Å; 12 lifted by over 1.5 Å, and at most 3.4) and 8 Ru (up to 2.5 Å). With so many moved, another matching of the atoms could give far fewer broken and new bonds. New bonds among the surface's own atoms: 40 Ru–Ru.", "reaction_energies_eV (negative is downhill)": [{"reaction": "1/2 O₂(g) → O(surface)", "mean_from_the_starting_surface": {"r²SCAN+rVV10": -3.93, "RPBE": -3.16, "rev-vdW-DF2": -3.79}, "methods_on_its_sign": "they agree", "mean_from_16_to_24_in_the_cell": {"r²SCAN+rVV10": -3.71, "RPBE": -2.87, "rev-vdW-DF2": -3.53}}, {"reaction": "O(g) → O(surface)", "mean_from_the_starting_surface": {"r²SCAN+rVV10": -6.76, "RPBE": -6.06, "rev-vdW-DF2": -6.87}, "methods_on_its_sign": "they agree"}, {"reaction": "H₂O(g) → O(surface) + H₂(g)", "mean_from_the_starting_surface": {"r²SCAN+rVV10": -1.44, "RPBE": -0.8, "rev-vdW-DF2": -1.37}, "methods_on_its_sign": "they agree"}], "taking_off_an_atom": {"about": "The energy to take one atom of the surface into the gas, alone or with ligands from within 5 Å. PET-MAD-S ranked up to 12 unlike atoms that have enough within that reach, mostly with only their own and the nearest others, and DFT relaxed what the easiest of those left behind. That had no further search, so each value is an upper bound on its reaction's energy in this cell. A lone atom was taken from a modified site. Bonds and moves are net changes, since a like atom can drop into the hole. Only these products were tried.", "from_this_surface": [{"leaves_as": "Ru(g)", "its_unpaired_electrons_in_r²SCAN+rVV10": 4, "energy_eV": {"r²SCAN+rVV10": 8.21, "RPBE": 6.92, "rev-vdW-DF2": 8.47}, "methods_on_the_sign": "they agree", "bonds_cut": {"Ru–Ru": 6, "Ru–O": 1}, "atoms_tried": 1, "largest_move_of_the_rest_Å": 0.17, "doubts": ["Some of these results are doubtful; see the notes after them."], "notes_on_the_results": {"doubts": ["It's magnetic in r²SCAN+rVV10 (6.3 μB over all atoms) but hardly or not at all in RPBE, so that may be r²SCAN's known excess of magnetism."]}}, {"leaves_as": "RuO₄(g)", "its_unpaired_electrons_in_r²SCAN+rVV10": 0, "energy_eV": {"r²SCAN+rVV10": 13.61, "RPBE": 10.1, "rev-vdW-DF2": 12.48}, "methods_on_the_sign": "they agree", "bonds_cut": {"Al–O": 12, "Ru–O": 2, "Ru–Ru": 6}, "net_bonds_gained_by_the_rest": {"Al–Ru": 10, "Al–O": -1, "Ru–O": -2}, "its_ligands": "It had 1 of its 4 ligands, but by the net change it left 1 of those behind, and took 4 from other atoms.", "atoms_tried": 2, "largest_move_of_the_rest_Å": 3.75, "doubts": ["Some of these results are doubtful; see the notes after them."], "notes_on_the_results": {"doubts": ["It's magnetic in r²SCAN+rVV10 (6.8 μB over all atoms) but hardly or not at all in RPBE, so that may be r²SCAN's known excess of magnetism."]}}, {"leaves_as": "AlO(g)", "its_unpaired_electrons_in_r²SCAN+rVV10": 1, "energy_eV": {"r²SCAN+rVV10": 7.71, "RPBE": 6.03, "rev-vdW-DF2": 6.92}, "methods_on_the_sign": "they agree", "bonds_cut": {"Al–O": 5}, "net_bonds_gained_by_the_rest": {"Ru–O": -1}, "its_ligands": "It had 1 of its 1 ligand already.", "atoms_tried": 3, "largest_move_of_the_rest_Å": 0.89, "doubts": ["Some of these results are doubtful; see the notes after them."], "notes_on_the_results": {"doubts": ["It's magnetic in r²SCAN+rVV10 (8.5 μB over all atoms) but hardly or not at all in RPBE, so that may be r²SCAN's known excess of magnetism."]}}], "from_the_starting_surface": [{"leaves_as": "Ru(g)", "its_unpaired_electrons_in_r²SCAN+rVV10": 4, "energy_eV": {"r²SCAN+rVV10": 7.37, "RPBE": 6.73, "rev-vdW-DF2": 7.73}, "methods_on_the_sign": "they agree", "bonds_cut": {"Al–Ru": 6}, "atoms_tried": 1, "largest_move_of_the_rest_Å": 0.07, "doubts": ["Some of these results are doubtful; see the notes after them."], "notes_on_the_results": {"doubts": ["It's magnetic in r²SCAN+rVV10 (4.3 μB over all atoms) but hardly or not at all in RPBE, so that may be r²SCAN's known excess of magnetism."]}}]}, "the_modified_layer": {"about": "All in r²SCAN+rVV10, as means over each group. For the surface's own atoms, two numbers are the values before and after the modification. Bonds are judged by distance. A back bond joins two of the starting surface's atoms, other than H and terminal groups, and counts as broken once it's 25% longer or another atom has gone into it. ICOHP (more negative for a stronger covalent bond, and not a bond energy) and the bond order ICOBI come from our DFT code's own, still provisional projection, and compare only between bonds of the same elements. Bader's charges are left out where their basins are in doubt. Löwdin's depend on the projection, and show only trends.", "added_atoms": [{"atoms": "8 O, bonded to 3 Al", "height_over_those_Å": 0.87, "Bader_charge_e": -1.7, "Löwdin_charge_e": -0.83, "O–Al": {"length_Å": 1.855, "range_Å": [1.75, 1.93], "ICOHP_eV": -5.39, "ICOBI": 0.51}}, {"atoms": "8 O, bonded to 3 Al, with at least one of those over 0.6 Å above it", "height_over_those_Å": 0.06, "Bader_charge_e": -1.74, "Löwdin_charge_e": -0.84, "O–Al": {"length_Å": 1.865, "range_Å": [1.78, 1.95], "ICOHP_eV": -4.85, "ICOBI": 0.43}}, {"atoms": "8 O, bonded to 3 Al and 1 Ru, with at least one of those over 0.6 Å above it", "height_over_those_Å": -0.04, "Bader_charge_e": -1.6, "Löwdin_charge_e": -0.79, "O–Al": {"length_Å": 1.91, "range_Å": [1.87, 1.95], "ICOHP_eV": -4.69, "ICOBI": 0.41}, "O–Ru": {"length_Å": 2.131, "ICOHP_eV": -2.21, "ICOBI": 0.3}}], "lowest_and_highest_added_atom_over_the_starting_top_Å": [0.14, 2.46], "mean_distance_to_the_nearest_like_added_atom_Å": {"O": 2.45}, "the_surface's_atoms": [{"atoms": "4 Al, bonded to 4 O of the added atoms", "rise_Å": 0.02, "Bader_charge_e": [1.72, 2.45], "change_of_Löwdin_charge_e": 0.92, "back_bonds_an_atom": {"before": 6.0, "kept": 4.0, "broken": 2.0}, "kept_back_bonds": {"to": "Ru", "length_Å": [2.571, 2.807], "ICOHP_eV": [-1.8, -1.41], "ICOBI": [0.322, 0.195]}}, {"atoms": "4 lifted Al, bonded to 4 O of the added atoms", "rise_Å": 2.09, "Bader_charge_e": [1.72, 2.57], "change_of_Löwdin_charge_e": 1.47, "back_bonds_an_atom": {"before": 6.0, "kept": 0.0, "broken": 6.0}}, {"atoms": "8 lifted Al, bonded to 5 O of the added atoms", "rise_Å": 3.44, "Bader_charge_e": [2.16, 2.59], "change_of_Löwdin_charge_e": 1.38, "back_bonds_an_atom": {"before": 8.0, "kept": 0.0, "broken": 8.0}}, {"atoms": "8 Ru, bonded to 1 O of the added atoms", "rise_Å": -1.98, "Bader_charge_e": [-1.83, 0.18], "change_of_Löwdin_charge_e": 0.24, "size_of_the_Hirshfeld_moment_μB": [0.3, 0.71], "back_bonds_an_atom": {"before": 6.0, "kept": 1.0, "broken": 5.0, "new": {"Ru": 6.0}}, "kept_back_bonds": {"to": "Al", "length_Å": [2.578, 2.886], "ICOHP_eV": [-2.08, -0.83], "ICOBI": [0.394, 0.138]}}], "broken_back_bonds_in_the_cell": 96, "the_cell's_net_and_summed_absolute_moments_μB": {"before": [0.01, 6.2], "after": [-0.0, 6.8]}}, "levels_eV": {"work_function_before_and_after": {"r²SCAN+rVV10": [4.83, 4.54], "RPBE": [4.58, 4.27], "rev-vdW-DF2": [4.93, 4.68]}, "its_change": {"r²SCAN+rVV10": -0.29, "RPBE": -0.31, "rev-vdW-DF2": -0.25}}, "other_structures": {"others_that_r²SCAN+rVV10_relaxed_to_within_0.01_to_0.2_eV_a_cell": 2, "some_with_other_sites_or_bonds (which needn't be the next lowest)": [{"r²SCAN+rVV10_energy_above_this_one_eV_a_cell": 0.08, "added_atoms": "8 O bonded to 3 Al, with at least one of those over 0.6 Å above it; 7 O bonded to 3 Al; 3 O bonded to 2 Al; 3 O bonded to 2 Al and 1 Ru, with at least one of those over 0.6 Å above it; 2 O bonded to 1 Al and 3 Ru, with at least one of those over 0.6 Å above it; 1 O bonded to 2 Al and 1 Ru. Broken bonds of the surface's own: 98. New ones: 45."}]}, "structure": {"about": "Relaxed in r²SCAN+rVV10, in Cartesian Å, and without its 32 deepest atoms.", "cell": [[11.907, 0.0, 0.0], [-5.954, 8.42, 0.0], [0.0, 0.0, 26.0]], "added": ["O 7.41 3.81 10.75", "O 1.45 3.81 10.75", "O 1.52 0.40 10.75", "O 7.48 0.40 10.75", "O -1.53 4.61 10.75", "O 4.43 4.61 10.75", "O -1.45 8.02 10.75", "O 4.50 8.02 10.75", "O -0.06 2.03 9.50", "O 8.99 2.18 9.50", "O 5.89 2.03 9.50", "O 3.04 2.18 9.50", "O 0.06 6.22 9.50", "O -3.04 6.41 9.50", "O 2.92 6.41 9.50", "O 6.01 6.22 9.50", "O -4.52 8.19 8.44", "O 1.43 8.19 8.44", "O 7.50 4.44 8.44", "O 1.54 4.44 8.44", "O -1.44 3.98 8.43", "O 4.51 3.98 8.43", "O 4.42 0.24 8.43", "O 10.37 0.24 8.43"], "others": ["Al 1.49 2.11 10.38", "Al 7.44 2.11 10.38", "Al -1.49 6.32 10.37", "Al 4.47 6.32 10.37", "Al 8.95 4.13 9.63", "Al 2.99 4.13 9.63", "Al 5.94 0.08 9.63", "Al -0.02 0.08 9.63", "Al 0.02 4.28 9.63", "Al 5.97 4.28 9.63", "Al -2.99 8.35 9.63", "Al 2.96 8.35 9.63", "Al 7.44 6.31 8.30", "Al 1.49 6.31 8.30", "Al 4.46 2.11 8.30", "Al -1.49 2.11 8.30", "Ru -4.49 8.41 6.32", "Ru 1.46 8.41 6.32", "Ru 1.52 4.22 6.32", "Ru 7.47 4.22 6.32", "Ru 4.48 0.01 6.31", "Ru 10.43 0.01 6.31", "Ru 4.45 4.20 6.31", "Ru -1.50 4.20 6.31", "Ru 6.01 2.12 6.06", "Ru 3.04 6.33 6.06", "Ru 0.06 2.12 6.06", "Ru -2.92 6.33 6.06", "Ru 2.92 2.09 6.06", "Ru 8.87 2.09 6.06", "Ru 5.89 6.30 6.06", "Ru -0.06 6.30 6.06"]}, "notes_on_the_results": {"doubts": ["It's magnetic in r²SCAN+rVV10 (6.8 μB over all atoms) but hardly or not at all in RPBE, so that may be r²SCAN's known excess of magnetism.", "Of the starting surface: It's magnetic in r²SCAN+rVV10 (6.2 μB over all atoms) but hardly or not at all in RPBE, so that may be r²SCAN's known excess of magnetism."]}, "run_times": ["r²SCAN+rVV10 relaxation of the starting surface in our DFT code, with other functionals' single points (64 atoms): 1,956 s on 16 vCPUs (AMD EPYC).", "r²SCAN+rVV10 relaxations of a gas in our DFT code, with other functionals' single points, 7 runs (1 to 5 atoms): 29 to 938 s each on 8 vCPUs (AMD EPYC).", "relaxations with the treatment undone, on the learned potential PET-MAD-S (1.6): 15 s on 32 vCPUs (AMD EPYC 9755).", "r²SCAN+rVV10 relaxations of the surfaces that products leave behind, in our DFT code, with other functionals' single points, 2 runs (63 to 83 atoms): 566 to 23,901 s each on 32 vCPUs (AMD EPYC, Intel Xeon).", "basin hopping on the learned potentials PET-MAD-XS and PET-MAD-S (1.6), 4 runs (88 atoms): 1,808 to 3,197 s each on 16 vCPUs (AMD EPYC, Intel Xeon).", "random changes to structures, with no calculation: 6 s on 4 vCPUs (AMD EPYC).", "relaxations with a learned potential, and not DFT, 3 runs (88 atoms): 1 to 39 s each on one shared H100.", "r²SCAN+rVV10 relaxations of a coverage's candidates in our DFT code, with other functionals' single points, 2 runs (88 atoms): 8,750 to 17,282 s each on 32 vCPUs (Intel Xeon)."]}